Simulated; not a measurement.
{"series": "Bi on Ge in SiGe", "what_changes": "the dopant's concentration, and with it the shape of its ordered array", "about": "These values are gathered from the members' own records, and the series may have further members that aren't given here. A pair of members is compared in the methods that have both. The methods disagree on it if two put it in opposite orders, each by more than any stated margin, and it's otherwise too close to tell if one is within that margin. Signs are counted likewise. A percentage is null where the mean size is within the margin. Agreement between methods doesn't show that they're right.", "quantities": [{"quantity": "free electrons for each dopant, with holes negative", "methods_and_checks": ["Plane-wave PAW calculations in VASP 6.6.1 (our patched build) of ordered supercells with the undoped lattice, on r²SCAN's structures (with rVV10 in a layered host), with no spin–orbit coupling. Our own script unfolds their bands onto the host's."], "members": [{"member": "0.926% of the Ge sites (2.2×10²⁰ cm⁻³)", "r²SCAN": 1.0, "TASK": 1.0, "LAK": 1.0}, {"member": "1.56% of the Ge sites (3.7×10²⁰ cm⁻³)", "note": "In TASK it mixes so much with the band that its mass is rough.", "HSE06": 1.0, "r²SCAN": 1.0, "TASK": 1.0, "LAK": 1.0}, {"member": "3.12% of the Ge sites (7.3×10²⁰ cm⁻³)", "note": "In TASK and LAK it mixes so much with the band that its mass is rough.", "HSE06": 1.0, "r²SCAN": 1.0, "TASK": 1.0, "LAK": 1.0}, {"member": "3.7% of the Ge sites (8.7×10²⁰ cm⁻³)", "HSE06": 1.0, "r²SCAN": 1.0, "TASK": 1.0, "LAK": 1.0}, {"member": "6.25% of the Ge sites (1.5×10²¹ cm⁻³)", "note": "In HSE06, r²SCAN, TASK and LAK its effect on the Fermi level is uncertain.", "HSE06": 1.0, "r²SCAN": 1.0, "TASK": 1.0, "LAK": 1.0}], "agreement": {"margin": 0.15, "all methods": {"on_each_member's_sign": {"agree": 5, "disagree": 0}, "on_each_pair's_order": {"agree": 0, "disagree": 0, "too_close_to_tell": 10}}, "TASK against r²SCAN": {"on_each_member's_sign": {"agree": 5, "disagree": 0}, "on_each_pair's_order": {"agree": 0, "disagree": 0, "too_close_to_tell": 10}, "mean_difference": 0.0, "mean_absolute_difference_as_percent_of_the_mean_size": 0.0, "mean_absolute_difference_in_changes_between_members_as_percent_of_their_mean_size": null}, "LAK against r²SCAN": {"on_each_member's_sign": {"agree": 5, "disagree": 0}, "on_each_pair's_order": {"agree": 0, "disagree": 0, "too_close_to_tell": 10}, "mean_difference": 0.0, "mean_absolute_difference_as_percent_of_the_mean_size": 0.0, "mean_absolute_difference_in_changes_between_members_as_percent_of_their_mean_size": null}, "HSE06 against r²SCAN": {"on_each_member's_sign": {"agree": 4, "disagree": 0}, "on_each_pair's_order": {"agree": 0, "disagree": 0, "too_close_to_tell": 6}, "mean_difference": 0.0, "mean_absolute_difference_as_percent_of_the_mean_size": 0.0, "mean_absolute_difference_in_changes_between_members_as_percent_of_their_mean_size": null}}}, {"quantity": "the change in the gap between the host's band edges, at the undoped lattice, in eV", "methods_and_checks": ["Plane-wave PAW calculations in VASP 6.6.1 (our patched build) of ordered supercells with the undoped lattice, on r²SCAN's structures (with rVV10 in a layered host), with no spin–orbit coupling. Our own script unfolds their bands onto the host's. None of these functionals has the carriers' dynamical screening, which narrows a real doped crystal's gap, and only the hybrid has part of their exchange. The gap's narrowing by carriers missed our check: for Si in β-Ga₂O₃ and Zn in GaAs, HSE06 gave only about 12% of that inferred from measurements, and the meta-GGAs about 5%. For 11 isovalent dopants in tetrahedral hosts and In₂O₃, HSE06's change of gap, with the lattice free, always had the measured sign, and a median error of 0.02 eV, or 18% (15 to 34% in the meta-GGAs). It missed our check on the differences between one host's dopants. The array's shape matters. For 147 dopants in two shapes of cell, scaled to one concentration, r²SCAN's change of gap differed by a median of 0.012 eV (28% of it), and for one in ten by over 0.04 eV, or more than its own size. The edges are the host's own, at Γ and at 0.83 of the way from Γ to X, and each is the mean of any states that the dopant splits, at one k-point of the cell. Its own states, a split-off one or another valley may lie further into the gap."], "members": [{"member": "0.926% of the Ge sites (2.2×10²⁰ cm⁻³)", "r²SCAN": -0.02, "TASK": -0.032, "LAK": -0.024}, {"member": "1.56% of the Ge sites (3.7×10²⁰ cm⁻³)", "note": "In TASK it mixes so much with the band that its mass is rough.", "HSE06": -0.042, "r²SCAN": -0.028, "TASK": -0.05, "LAK": -0.036}, {"member": "3.12% of the Ge sites (7.3×10²⁰ cm⁻³)", "note": "In TASK and LAK it mixes so much with the band that its mass is rough.", "HSE06": -0.072, "r²SCAN": -0.05, "TASK": -0.09, "LAK": -0.063}, {"member": "3.7% of the Ge sites (8.7×10²⁰ cm⁻³)", "HSE06": -0.084, "r²SCAN": -0.053, "TASK": -0.093, "LAK": -0.066}, {"member": "6.25% of the Ge sites (1.5×10²¹ cm⁻³)", "note": "In HSE06, r²SCAN, TASK and LAK its effect on the Fermi level is uncertain.", "HSE06": -0.149, "r²SCAN": -0.1, "TASK": -0.173, "LAK": -0.12}], "agreement": {"margin": 0.01, "all methods": {"on_each_member's_sign": {"agree": 5, "disagree": 0}, "on_each_pair's_order": {"agree": 8, "disagree": 0, "too_close_to_tell": 2}}, "TASK against r²SCAN": {"on_each_member's_sign": {"agree": 5, "disagree": 0}, "on_each_pair's_order": {"agree": 8, "disagree": 0, "too_close_to_tell": 2}, "mean_difference": -0.0374, "mean_absolute_difference_as_percent_of_the_mean_size": 74.5, "mean_absolute_difference_in_changes_between_members_as_percent_of_their_mean_size": 75.7}, "LAK against r²SCAN": {"on_each_member's_sign": {"agree": 5, "disagree": 0}, "on_each_pair's_order": {"agree": 8, "disagree": 0, "too_close_to_tell": 2}, "mean_difference": -0.0116, "mean_absolute_difference_as_percent_of_the_mean_size": 23.1, "mean_absolute_difference_in_changes_between_members_as_percent_of_their_mean_size": 20.0}, "HSE06 against r²SCAN": {"on_each_member's_sign": {"agree": 4, "disagree": 0}, "on_each_pair's_order": {"agree": 5, "disagree": 0, "too_close_to_tell": 1}, "mean_difference": -0.029, "mean_absolute_difference_as_percent_of_the_mean_size": 50.2, "mean_absolute_difference_in_changes_between_members_as_percent_of_their_mean_size": 52.1}}}, {"quantity": "the change in the gap once the lattice is free, in eV", "methods_and_checks": ["Plane-wave PAW calculations in VASP 6.6.1 (our patched build) of ordered supercells with the undoped lattice, on r²SCAN's structures (with rVV10 in a layered host), with no spin–orbit coupling. Our own script unfolds their bands onto the host's. None of these functionals has the carriers' dynamical screening, which narrows a real doped crystal's gap, and only the hybrid has part of their exchange. The gap's narrowing by carriers missed our check: for Si in β-Ga₂O₃ and Zn in GaAs, HSE06 gave only about 12% of that inferred from measurements, and the meta-GGAs about 5%. For 11 isovalent dopants in tetrahedral hosts and In₂O₃, HSE06's change of gap, with the lattice free, always had the measured sign, and a median error of 0.02 eV, or 18% (15 to 34% in the meta-GGAs). It missed our check on the differences between one host's dopants. The array's shape matters. For 147 dopants in two shapes of cell, scaled to one concentration, r²SCAN's change of gap differed by a median of 0.012 eV (28% of it), and for one in ten by over 0.04 eV, or more than its own size. The edges are the host's own, at Γ and at 0.83 of the way from Γ to X, and each is the mean of any states that the dopant splits, at one k-point of the cell. Its own states, a split-off one or another valley may lie further into the gap. To that is added the undoped host's change of gap, in r²SCAN, under the strain that would free the doped cell."], "members": [{"member": "0.926% of the Ge sites (2.2×10²⁰ cm⁻³)", "r²SCAN": -0.015, "TASK": -0.028, "LAK": -0.02}, {"member": "1.56% of the Ge sites (3.7×10²⁰ cm⁻³)", "note": "In TASK it mixes so much with the band that its mass is rough.", "HSE06": -0.034, "r²SCAN": -0.021, "TASK": -0.043, "LAK": -0.028}, {"member": "3.12% of the Ge sites (7.3×10²⁰ cm⁻³)", "note": "In TASK and LAK it mixes so much with the band that its mass is rough.", "HSE06": -0.057, "r²SCAN": -0.035, "TASK": -0.075, "LAK": -0.048}, {"member": "3.7% of the Ge sites (8.7×10²⁰ cm⁻³)", "HSE06": -0.066, "r²SCAN": -0.035, "TASK": -0.075, "LAK": -0.048}, {"member": "6.25% of the Ge sites (1.5×10²¹ cm⁻³)", "note": "In HSE06, r²SCAN, TASK and LAK its effect on the Fermi level is uncertain.", "HSE06": -0.119, "r²SCAN": -0.069, "TASK": -0.143, "LAK": -0.09}], "agreement": {"margin": 0.01, "all methods": {"on_each_member's_sign": {"agree": 5, "disagree": 0}, "on_each_pair's_order": {"agree": 8, "disagree": 0, "too_close_to_tell": 2}}, "TASK against r²SCAN": {"on_each_member's_sign": {"agree": 5, "disagree": 0}, "on_each_pair's_order": {"agree": 8, "disagree": 0, "too_close_to_tell": 2}, "mean_difference": -0.0378, "mean_absolute_difference_as_percent_of_the_mean_size": 108.0, "mean_absolute_difference_in_changes_between_members_as_percent_of_their_mean_size": 114.8}, "LAK against r²SCAN": {"on_each_member's_sign": {"agree": 5, "disagree": 0}, "on_each_pair's_order": {"agree": 8, "disagree": 0, "too_close_to_tell": 2}, "mean_difference": -0.0118, "mean_absolute_difference_as_percent_of_the_mean_size": 33.7, "mean_absolute_difference_in_changes_between_members_as_percent_of_their_mean_size": 31.1}, "HSE06 against r²SCAN": {"on_each_member's_sign": {"agree": 4, "disagree": 0}, "on_each_pair's_order": {"agree": 5, "disagree": 0, "too_close_to_tell": 1}, "mean_difference": -0.029, "mean_absolute_difference_as_percent_of_the_mean_size": 72.5, "mean_absolute_difference_in_changes_between_members_as_percent_of_their_mean_size": 83.3}}}, {"quantity": "the Fermi level's depth into the conduction band, in eV", "methods_and_checks": ["Plane-wave PAW calculations in VASP 6.6.1 (our patched build) of ordered supercells with the undoped lattice, on r²SCAN's structures (with rVV10 in a layered host), with no spin–orbit coupling. Our own script unfolds their bands onto the host's. The rise of the absorption edge, or of the Fermi level over the valence edge, missed our check: for 10 donors in oxides and GaN, HSE06's was always above the measured one, by a median of 0.24 eV, or 82%, and the meta-GGAs' by 0.23 to 0.29 eV. It had the right order in 39 of the 41 pairs of one lab's samples that differ by over 0.05 eV. Between two shapes of cell, for 120 donors and acceptors in r²SCAN, the dopant's effect on the Fermi level differed by a median of 0.006 eV (2% of its depth), and for one in ten by over 0.04 eV (9%). Its effect on the mass differed by under 4% of the mass for nine in ten."], "members": [{"member": "0.926% of the Ge sites (2.2×10²⁰ cm⁻³)", "r²SCAN": 0.104}, {"member": "1.56% of the Ge sites (3.7×10²⁰ cm⁻³)", "note": "In TASK it mixes so much with the band that its mass is rough.", "HSE06": 0.133, "r²SCAN": 0.13, "TASK": 0.114, "LAK": 0.116}, {"member": "3.12% of the Ge sites (7.3×10²⁰ cm⁻³)", "note": "In TASK and LAK it mixes so much with the band that its mass is rough.", "HSE06": 0.221, "r²SCAN": 0.213, "TASK": 0.21, "LAK": 0.2}, {"member": "3.7% of the Ge sites (8.7×10²⁰ cm⁻³)", "HSE06": 0.267, "r²SCAN": 0.257, "TASK": 0.26, "LAK": 0.248}, {"member": "6.25% of the Ge sites (1.5×10²¹ cm⁻³)", "note": "In HSE06, r²SCAN, TASK and LAK its effect on the Fermi level is uncertain.", "HSE06": 0.384, "r²SCAN": 0.366, "TASK": 0.391, "LAK": 0.352}], "agreement": {"margin": 0.03, "all methods": {"on_each_member's_sign": {"agree": 4, "disagree": 0}, "on_each_pair's_order": {"agree": 6, "disagree": 0}}, "HSE06 against r²SCAN": {"on_each_member's_sign": {"agree": 4, "disagree": 0}, "on_each_pair's_order": {"agree": 6, "disagree": 0}, "mean_difference": 0.00975, "mean_absolute_difference_as_percent_of_the_mean_size": 4.0, "mean_absolute_difference_in_changes_between_members_as_percent_of_their_mean_size": 6.3}, "TASK against r²SCAN": {"on_each_member's_sign": {"agree": 4, "disagree": 0}, "on_each_pair's_order": {"agree": 6, "disagree": 0}, "mean_difference": 0.00225, "mean_absolute_difference_as_percent_of_the_mean_size": 4.9, "mean_absolute_difference_in_changes_between_members_as_percent_of_their_mean_size": 17.2}, "LAK against r²SCAN": {"on_each_member's_sign": {"agree": 4, "disagree": 0}, "on_each_pair's_order": {"agree": 6, "disagree": 0}, "mean_difference": -0.0125, "mean_absolute_difference_as_percent_of_the_mean_size": 5.2, "mean_absolute_difference_in_changes_between_members_as_percent_of_their_mean_size": 2.1}}}, {"quantity": "the electrons' optical mass, in free electron masses", "methods_and_checks": ["Plane-wave PAW calculations in VASP 6.6.1 (our patched build) of ordered supercells with the undoped lattice, on r²SCAN's structures (with rVV10 in a layered host), with no spin–orbit coupling. Our own script unfolds their bands onto the host's. The masses missed our check against measured plasma energies: for 10 pairs of host and dopant, HSE06's median error was 32%, and the meta-GGAs' 19 to 34%. In HSE06, Mo in In₂O₃ got no mass, and counts as a miss. P in Ge was within 1%, Sn in In₂O₃ about 10% too light, C in GaAs 45% too heavy, and Nb in SrTiO₃ 65% too light. Two labs' masses for Al in ZnO themselves differ by a factor of 1.8. Between two shapes of cell, for 120 donors and acceptors in r²SCAN, the dopant's effect on the Fermi level differed by a median of 0.006 eV (2% of its depth), and for one in ten by over 0.04 eV (9%). Its effect on the mass differed by under 4% of the mass for nine in ten."], "members": [{"member": "0.926% of the Ge sites (2.2×10²⁰ cm⁻³)", "r²SCAN": 0.348}, {"member": "1.56% of the Ge sites (3.7×10²⁰ cm⁻³)", "note": "In TASK it mixes so much with the band that its mass is rough.", "HSE06": 0.315, "r²SCAN": 0.326, "TASK": 0.309, "LAK": 0.329}, {"member": "3.12% of the Ge sites (7.3×10²⁰ cm⁻³)", "note": "In TASK and LAK it mixes so much with the band that its mass is rough.", "HSE06": 0.344, "r²SCAN": 0.36, "TASK": 0.342, "LAK": 0.371}, {"member": "3.7% of the Ge sites (8.7×10²⁰ cm⁻³)", "HSE06": 0.361, "r²SCAN": 0.377, "TASK": 0.363, "LAK": 0.387}, {"member": "6.25% of the Ge sites (1.5×10²¹ cm⁻³)", "note": "In HSE06, r²SCAN, TASK and LAK its effect on the Fermi level is uncertain.", "HSE06": 0.366, "r²SCAN": 0.385, "TASK": 0.37, "LAK": 0.398}], "agreement": {"margin": 0.03, "all methods": {"on_each_member's_sign": {"agree": 4, "disagree": 0}, "on_each_pair's_order": {"agree": 2, "disagree": 0, "too_close_to_tell": 4}}, "HSE06 against r²SCAN": {"on_each_member's_sign": {"agree": 4, "disagree": 0}, "on_each_pair's_order": {"agree": 2, "disagree": 0, "too_close_to_tell": 4}, "mean_difference": -0.0155, "mean_absolute_difference_as_percent_of_the_mean_size": 4.3, "mean_absolute_difference_in_changes_between_members_as_percent_of_their_mean_size": 12.4}, "TASK against r²SCAN": {"on_each_member's_sign": {"agree": 4, "disagree": 0}, "on_each_pair's_order": {"agree": 3, "disagree": 0, "too_close_to_tell": 3}, "mean_difference": -0.016, "mean_absolute_difference_as_percent_of_the_mean_size": 4.4, "mean_absolute_difference_in_changes_between_members_as_percent_of_their_mean_size": 7.2}, "LAK against r²SCAN": {"on_each_member's_sign": {"agree": 4, "disagree": 0}, "on_each_pair's_order": {"agree": 3, "disagree": 0, "too_close_to_tell": 3}, "mean_difference": 0.00925, "mean_absolute_difference_as_percent_of_the_mean_size": 2.6, "mean_absolute_difference_in_changes_between_members_as_percent_of_their_mean_size": 16.0}}}, {"quantity": "the electrons' optical mass over that of the undoped host's rigid bands with as many, less one, in %", "methods_and_checks": ["Plane-wave PAW calculations in VASP 6.6.1 (our patched build) of ordered supercells with the undoped lattice, on r²SCAN's structures (with rVV10 in a layered host), with no spin–orbit coupling. Our own script unfolds their bands onto the host's. Between two shapes of cell, for 120 donors and acceptors in r²SCAN, the dopant's effect on the Fermi level differed by a median of 0.006 eV (2% of its depth), and for one in ten by over 0.04 eV (9%). Its effect on the mass differed by under 4% of the mass for nine in ten."], "members": [{"member": "0.926% of the Ge sites (2.2×10²⁰ cm⁻³)", "r²SCAN": 12.0}, {"member": "1.56% of the Ge sites (3.7×10²⁰ cm⁻³)", "note": "In TASK it mixes so much with the band that its mass is rough.", "HSE06": -3.0, "r²SCAN": -1.0, "TASK": -3.0, "LAK": -2.0}, {"member": "3.12% of the Ge sites (7.3×10²⁰ cm⁻³)", "note": "In TASK and LAK it mixes so much with the band that its mass is rough.", "HSE06": -4.0, "r²SCAN": -2.0, "TASK": -2.0, "LAK": -1.0}, {"member": "3.7% of the Ge sites (8.7×10²⁰ cm⁻³)", "HSE06": -1.0, "r²SCAN": 0.0, "TASK": 1.0, "LAK": 1.0}, {"member": "6.25% of the Ge sites (1.5×10²¹ cm⁻³)", "note": "In HSE06, r²SCAN, TASK and LAK its effect on the Fermi level is uncertain.", "HSE06": -3.0, "r²SCAN": -2.0, "TASK": -3.0, "LAK": -1.0}], "agreement": {"margin": 8.0, "all methods": {"on_each_member's_sign": {"agree": 0, "disagree": 0, "too_close_to_tell": 4}, "on_each_pair's_order": {"agree": 0, "disagree": 0, "too_close_to_tell": 6}}, "HSE06 against r²SCAN": {"on_each_member's_sign": {"agree": 0, "disagree": 0, "too_close_to_tell": 4}, "on_each_pair's_order": {"agree": 0, "disagree": 0, "too_close_to_tell": 6}, "mean_difference": -1.5, "mean_absolute_difference_as_percent_of_the_mean_size": null, "mean_absolute_difference_in_changes_between_members_as_percent_of_their_mean_size": null}, "TASK against r²SCAN": {"on_each_member's_sign": {"agree": 0, "disagree": 0, "too_close_to_tell": 4}, "on_each_pair's_order": {"agree": 0, "disagree": 0, "too_close_to_tell": 6}, "mean_difference": -0.5, "mean_absolute_difference_as_percent_of_the_mean_size": null, "mean_absolute_difference_in_changes_between_members_as_percent_of_their_mean_size": null}, "LAK against r²SCAN": {"on_each_member's_sign": {"agree": 0, "disagree": 0, "too_close_to_tell": 4}, "on_each_pair's_order": {"agree": 0, "disagree": 0, "too_close_to_tell": 6}, "mean_difference": 0.5, "mean_absolute_difference_as_percent_of_the_mean_size": null, "mean_absolute_difference_in_changes_between_members_as_percent_of_their_mean_size": null}}}, {"quantity": "the lattice's mean linear strain over the dopants' density, in Å³", "methods_and_checks": [{"for": ["0.926% of the Ge sites (2.2×10²⁰ cm⁻³)", "1.56% of the Ge sites (3.7×10²⁰ cm⁻³)", "3.12% of the Ge sites (7.3×10²⁰ cm⁻³)", "3.7% of the Ge sites (8.7×10²⁰ cm⁻³)"], "about": "r²SCAN in VASP 6.6.1 (our patched build): the stress of an ordered supercell, relaxed at the undoped lattice, over the host's stiffness. Against measured lattices, for 17 dopants in Si, Ge, diamond, GaAs, GaSb and two oxides, the median error in the strain over the dopants' density was 0.25 Å³, or 9%, with every sign right, which passed our check. In those oxides, Nb's in SrTiO₃ was 1% too large, and Sn's in In₂O₃ 37% too small. It has no layered host."}, {"for": ["6.25% of the Ge sites (1.5×10²¹ cm⁻³)"], "about": "r²SCAN in VASP 6.6.1 (our patched build): the stress of an ordered supercell, relaxed at the undoped lattice, over the host's stiffness. Against measured lattices, for 17 dopants in Si, Ge, diamond, GaAs, GaSb and two oxides, the median error in the strain over the dopants' density was 0.25 Å³, or 9%, with every sign right, which passed our check. In those oxides, Nb's in SrTiO₃ was 1% too large, and Sn's in In₂O₃ 37% too small. It has no layered host. "}], "members": [{"member": "0.926% of the Ge sites (2.2×10²⁰ cm⁻³)", "r²SCAN": 4.25}, {"member": "1.56% of the Ge sites (3.7×10²⁰ cm⁻³)", "note": "In TASK it mixes so much with the band that its mass is rough.", "r²SCAN": 4.37}, {"member": "3.12% of the Ge sites (7.3×10²⁰ cm⁻³)", "note": "In TASK and LAK it mixes so much with the band that its mass is rough.", "r²SCAN": 4.41}, {"member": "3.7% of the Ge sites (8.7×10²⁰ cm⁻³)", "r²SCAN": 4.47}, {"member": "6.25% of the Ge sites (1.5×10²¹ cm⁻³)", "note": "In HSE06, r²SCAN, TASK and LAK its effect on the Fermi level is uncertain.", "r²SCAN": 4.48}]}]}